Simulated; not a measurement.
{"formula": "C6H9Cl3O3", "space_group": "P2_1", "property": "orbital make-up of the electronic states", "method": {"name": "r²SCAN+rVV10, with Löwdin's projections of the states", "program": "our DFT code", "known_error": "In our tests on 61 crystals, our DFT code and VASP agreed within 0.05 eV on a centre and 1 point on a share nine times in ten, but another choice of orbitals often changes a share by 10 to 60% of itself, and typically moves a centre by 0.1 eV, or by 0.3 for an early metal's d and 0.7 for a metal's p."}, "notes": ["Our DFT code projects the states on free atoms' orbitals, made orthogonal by Löwdin's method, and our own script averages over energy, so counts and shares are approximate.", "A shell's centre is the mean energy of the middle 80% of its filled states, over all its element's atoms, and its marks are the means around their 10% and 90% points. Its count includes its share of the bonds, so a formally empty shell has one too.", "What a shell has below the lowest energy that is counted, as in the 2s bands of N, O and F, is left out, so its count can be short.", "Energies are from the valence-band top, and states are counted down to −12 eV. A shell may have gaps between its marks, so its centre is a mean and needn't be a level. Weight in a distant band can pull a mark far out, and the centre too.", "The shares of the highest filled and the lowest empty state are means over any states that are degenerate with them. Those within 0.3 eV can differ, since a flatter band nearby can outweigh that state.", "The rest of the states lies in shells that aren't named, such as most elements' outer s, or in no orbital, as between the atoms.", "The remaining notes are on the crystal's structure and ground state.", "In a crystal of molecules, the gap in r²SCAN+rVV10 was typically 35 to 45% narrower than by G₀W₀ in our tests."], "values": {"filled_shells": {"C 2p": {"electrons_per_atom": 2.6, "centre_eV": -4.17, "lower_mark_eV": -7.9, "upper_mark_eV": -1.3}, "H 1s": {"electrons_per_atom": 0.7, "centre_eV": -4.22, "lower_mark_eV": -9.9, "upper_mark_eV": -1.4}, "O 2p": {"electrons_per_atom": 4.5, "centre_eV": -2.99, "lower_mark_eV": -7.5, "upper_mark_eV": -0.2}, "Cl 3p": {"electrons_per_atom": 5.0, "centre_eV": -1.94, "lower_mark_eV": -5.6, "upper_mark_eV": -0.4}}, "shares_within_0.3_eV_of_the_valence_band_top_percent": {"O 2p": 59, "Cl 3p": 27, "C 2p": 10, "H 1s": 2, "the rest": 3}, "shares_within_0.3_eV_of_the_conduction_band_bottom_percent": {"Cl 3p": 36, "C 2p": 18, "O 2p": 8, "H 1s": 2, "the rest": 37}, "shares_of_the_highest_filled_state_percent": {"O 2p": 54, "Cl 3p": 28, "C 2p": 12, "H 1s": 2, "the rest": 4}, "shares_of_the_lowest_empty_state_percent": {"Cl 3p": 36, "C 2p": 17, "O 2p": 7, "H 1s": 2, "the rest": 37}}, "structure": {"cell": {"a": 8.525, "b": 5.595, "c": 10.719, "beta": 110.2}, "sites": [["C", "2a", 0.056, 0, 0.3875], ["C", "2a", 0.0867, 0.5473, 0.8615], ["C", "2a", 0.1051, 0.488, 0.73], ["C", "2a", 0.3164, 0.6048, 0.6437], ["C", "2a", 0.4386, 0.8012, 0.6356], ["C", "2a", 0.4333, 0.361, 0.2237], ["H", "2a", 0.0091, 0.4124, 0.8856], ["H", "2a", 0.0344, 0.9632, 0.4803], ["H", "2a", 0.0267, 0.7209, 0.8575], ["H", "2a", 0.1145, 0.1751, 0.3941], ["H", "2a", 0.1438, 0.8673, 0.3755], ["H", "2a", 0.1663, 0.3154, 0.734], ["H", "2a", 0.2083, 0.5494, 0.9406], ["H", "2a", 0.3697, 0.9673, 0.599], ["H", "2a", 0.4439, 0.3444, 0.4907], ["O", "2a", 0.2207, 0.67, 0.7113], ["O", "2a", 0.311, 0.412, 0.5908], ["O", "2a", 0.4807, 0.2137, 0.4466], ["Cl", "2a", 0.2701, 0.5399, 0.2442], ["Cl", "2a", 0.3438, 0.0929, 0.1401], ["Cl", "2a", 0.4721, 0.0222, 0.8742]], "relaxed_in": "r²SCAN+rVV10", "starting_structure": "a measured one from the Crystallography Open Database"}, "ground_state": {"method": "r²SCAN+rVV10", "program": "our DFT code", "energy_above_hull_meV_per_atom": 253, "magnetic_order": "none"}, "run_times": {"this_property": ["Our DFT code, r²SCAN+rVV10 single point with density of states (42 atoms, 45 k-points, 420-point k-mesh for the density of states): 1.9 min on 16 vCPUs (AMD EPYC)."]}}